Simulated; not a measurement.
{"formula": "Ag6InAl", "space_group": "P4/mmm", "property": "optical response and colour of a metal", "method": {"name": "r²SCAN", "program": "dft", "known_error": "In our tests on 21 metals, its reflectance near 633 nm missed the measured one by 4 percentage points in the median, but by 19 to 28 in copper, TiN and AuAl₂, and in an earlier test by 38 in VN."}, "notes": ["The spectrum is that of independent particles, without local fields or spin–orbit coupling. The free electrons' damping isn't calculated, but taken as 0.1 eV. The transitions between bands are smeared by 0.1 eV, and their lifetimes, which would smooth peaks and dips, are left out.", "A reflectance is a flat surface's at normal incidence, and the colour is that of its mirror reflection in daylight. They and ε are means over polarisations. The film is free-standing and has that mean ε, and the sunlight is AM1.5G. The sphere is far smaller than the wavelength, and a value for a range is a mean over photon energy.", "r²SCAN puts the filled d bands of Ag too high, so any transitions from them begin too low, in a true metal by some tenths of an eV.", "The lowest plasmon is taken as the first energy at which ε₁ rises through zero with an ε₂ under 2, or under 5 if that zero is sharp."], "structure": {"cell": {"a": 4.173, "c": 8.035}, "sites": [["Ag", "1a", 0, 0, 0], ["Ag", "1b", 0, 0, 0.5], ["Ag", "4i", 0, 0.5, 0.2606], ["In", "1c", 0.5, 0.5, 0], ["Al", "1d", 0.5, 0.5, 0.5]], "relaxed_in": "r²SCAN", "starting_structure": "a calculated one from the Alexandria database"}, "values": {"unscreened_plasma_energy_of_free_electrons_eV": 8.21, "polarisation_of_plasmon_and_onset": "none, as they are those of the mean ε", "lowest_plasmon_eV": null, "interband_onset_eV": null, "reflectance_percent": {"450 nm": 68, "550 nm": 78, "633 nm": 84, "650 nm": 84}, "permittivity_at_633_nm": {"ε1": -20, "ε2": 9.2}, "interband_ε2": {"0.5 eV": 26, "0.75 eV": 29, "1 eV": 11, "1.25 eV": 9.7, "1.5 eV": 13, "2 eV": 7.5, "3 eV": 6.2, "5 eV": 3.8}, "plasmonic_quality_−ε1/ε2_at_633_nm": 2.2, "colour_CIELAB": {"L*": 91, "a*": 1, "b*": 9, "C*": 9}, "sunlight_absorbed_by_an_opaque_piece_percent": 18, "daylight_through_a_10_nm_film_percent": 37, "width_of_hyperbolic_range_eV": 0.0, "absorption_of_a_small_sphere_in_water_um2_per_um3": {"400 to 700 nm": 22, "700 to 1350 nm": 2.2}, "mean_interband_ε2_from_800_to_2500_nm": 17}, "ground_state": {"method": "r²SCAN", "program": "dft", "energy_above_hull_meV_per_atom": 33, "magnetic_order": "none"}, "notes_on_the_results": {"notes": ["The free electrons' plasma energy is 8.21 eV (8.2 across c and 8.3 along c). The mean ε₁ first rises through zero at 8.07 eV, but with an ε₂ of 2.3 that is too damped to count as a plasmon. With such a loss a zero counts only if its width is under a fifth of its energy, and this one's width is more than that energy. The mean ε has no plasmon up to 22 eV.", "Up to 8 eV, the mean ε₂ of the transitions between bands has local peaks of 14 at 1.6 eV and 5.0 at 4.0 eV. It is already over 1 at 0.3 eV, the lowest energy that is looked at, so no onset is given.", "Between 0.5 and 5 eV, a small sphere of it in water absorbs with its most prominent peak at 3.64 eV, where its cross-section for each volume is 97 μm² per μm³ and ε is −3.0 + 3.8i for the polarisation that absorbs most. The sphere's plasmon needs ε₁ near −3.5 and a small ε₂."]}, "run_times": {"this_property": ["r²SCAN single point with independent-particle optics (8 atoms, 432 k-points, 110 bands, k·p interpolation between the k-points): 2.2 min on 4 vCPUs (Intel Xeon)."]}}